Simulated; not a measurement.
{"material": "amorphous SiO₂/largely crystalline HfO₂ with an oxide layer of 75% Lu and 25% Sn", "family": "dipole layers between amorphous silica and largely crystalline hafnia", "design": {"dopant": "Sn", "codopant": "Lu", "share": 75}, "added_cations_1e14_per_cm2": {"Lu": 5.44, "Sn": 1.81}, "method": "Learned potentials made this structure. NEP89 quenched the two films, and PET-MAD relaxed them, and then, with every mass set to 25 u, melted the middle of the stack at 5000 K, held it at 3200 K for 4.5 ps, cooled it to 1400 K in 9 ps and then to 100 K, and relaxed it. r²SCAN at 500 eV (PAW, Γ point, dipole correction) then relaxed it for up to 12 steps, towards 0.12 eV/Å. Atoms tagged 0 stayed where the potentials put them, and those tagged 2 moved as one body. The undoped stacks' and crystalline oxides' values were calculated beforehand in the DFT code, with the same PAW files. A threshold shift is the vacuum step of a blank, which is the same stack with a layer of HfO₂, less this stack's.", "check_against_measurements": "This method missed its check: for six elements, differences between mean shifts were 0.32 V off, where 0.25 was allowed and predicting no change gives 0.44. That supports a large change's direction, and not its size. The other quantities are unchecked. No measured shift was compared for Lu. No measured shift was compared for Sn.", "limits": "There is no silicon channel, gate metal or fixed charge, and the layer was put at the interface by hand. The potentials have no explicit long-range electrostatics. PET-MAD's energies favour large dipoles more than r²SCAN's do, so it probably exaggerates differences between layers. The slab's free faces can set its gap. The melt's height is fixed by an assumed volume for each oxide, which the added thickness mostly repeats.", "note": "This is one small glass. Its step scatters from glass to glass by 0.6 to 1.2 V, depending on the layer, so only the mean of many is a prediction. A state's shares are as the DFT code divides it among the atoms, and another division would give other shares.", "zero_of_the_shifts": "The blank only adds HfO₂ to HfO₂, which should shift nothing, yet its vacuum step lies 0.26 ± 0.05 V from that of the stack with no layer, for an unknown cause. So the zero of these shifts is unsure by about that much, and those from the blank were mostly more negative than the measured ones.", "threshold_shift_of_all_cells_V": {"mean": -0.332, "standard_error": 0.072, "cells": 120, "mean_from_the_stack_with_no_layer": -0.061}, "r2SCAN": {"vacuum_step_hafnia_less_silica_eV": -1.848, "slab_gap_eV": 1.089, "highest_filled_state_shares": {"O": 0.92, "Si": 0.03, "Hf": 0.0, "Lu": 0.05, "Sn": 0.0}, "lowest_empty_state_shares": {"O": 0.57, "Si": 0.01, "Hf": 0.01, "Lu": 0.01, "Sn": 0.39}, "threshold_shift_V": 0.023, "largest_force_left_eV_per_angstrom": 2.243, "dopants": {"Lu": {"effective_coordination_number": 4.77, "oxygen_bond_angstrom": 2.181, "share_of_its_oxygens_on_Si": 0.61, "share_of_its_oxygens_on_Hf": 0.35}, "Sn": {"effective_coordination_number": 4.27, "oxygen_bond_angstrom": 2.018, "share_of_its_oxygens_on_Si": 0.56, "share_of_its_oxygens_on_Hf": 0.33}}, "Si_O_Si_bridges": 40, "oxygens_on_one_Si": 16, "O_O_bonds": 0}, "structure_from_the_learned_potentials": {"cell_angstrom": [10.5, 10.5, 29.0], "elements": "O Si O O O O O O Si Si O O O Si O O O Si O O Si O O O Si Si O Si Si Si Si O O O O O O Si Si O Si O Si O O O O O Si Si O O O Si O O O Si O O Si O Si O O Si Si O O O O O Hf O O O Hf O O O O O O O O O Hf O Hf O O O O O O O Hf O O O O O Hf O Hf O O O Hf O Hf Hf Hf O O O Hf O Hf Hf O O O Hf Hf O Hf O Hf O O Hf O O O Hf O Hf Hf Hf O Hf O O O O O Lu O O O Lu O O Sn O Lu Lu O O Lu Sn O O Lu", "tags": "110000110001111101010001101100011000100010010101110001001001010101101000212111222211222212122122111221111212222212121111211221222122111112122111111111111111111111111", "positions_angstrom": [[0.498, 3.891, 11.969], [0.744, 1.147, 9.229], [7.84, 9.416, 5.623], [8.157, 5.403, 7.413], [1.144, 0.239, 5.87], [3.814, 4.537, 5.611], [5.793, 8.654, 10.246], [6.543, 0.83, 9.712], [5.002, 1.686, 6.146], [2.759, 5.348, 6.573], [5.724, 2.92, 5.4], [3.727, 1.26, 11.586], [4.128, 10.379, 9.407], [3.168, 10.465, 10.734], [9.049, 5.438, 12.573], [5.357, 6.813, 12.327], [7.448, 3.324, 8.921], [10.093, 5.164, 11.355], [1.737, 1.59, 7.992], [0.882, 2.3, 19.187], [8.158, 5.497, 5.785], [0.932, 2.723, 5.672], [3.029, 6.828, 5.992], [9.325, 4.827, 9.865], [8.731, 8.506, 11.26], [9.995, 9.21, 8.676], [9.891, 8.506, 10.095], [0.027, 2.355, 11.877], [6.322, 9.556, 6.189], [4.019, 7.942, 6.607], [8.679, 4.283, 8.463], [5.509, 5.975, 9.878], [9.617, 8.276, 12.59], [1.177, 5.092, 6.472], [6.14, 9.698, 7.807], [0.122, 8.522, 5.627], [9.052, 2.289, 12.602], [4.744, 5.787, 8.469], [5.435, 4.437, 5.854], [9.903, 0.354, 8.725], [6.018, 7.189, 10.924], [5.652, 0.36, 5.529], [0.051, 3.935, 6.25], [6.131, 1.923, 12.555], [9.838, 3.474, 7.645], [5.188, 2.977, 10.209], [8.956, 8.503, 7.663], [1.668, 0.219, 10.147], [0.764, 0.332, 14.092], [6.179, 2.301, 9.103], [4.578, 7.365, 8.044], [5.369, 8.294, 5.776], [9.338, 4.465, 5.296], [6.375, 9.728, 15.162], [8.583, 6.984, 5.385], [2.973, 9.179, 6.517], [0.081, 2.181, 10.26], [1.333, 9.26, 6.474], [5.412, 1.902, 7.691], [4.321, 3.674, 12.738], [9.041, 8.372, 6.041], [9.7, 0.627, 14.536], [1.845, 1.586, 6.372], [7.657, 7.266, 11.137], [5.596, 4.886, 7.416], [4.817, 2.477, 11.749], [5.691, 9.976, 9.332], [3.397, 1.702, 5.963], [8.049, 9.924, 11.272], [3.217, 5.222, 8.156], [0.969, 8.95, 8.03], [6.674, 5.241, 5.156], [6.447, 7.799, 23.418], [2.292, 6.791, 13.526], [10.403, 6.06, 23.792], [4.446, 6.02, 20.162], [7.861, 9.29, 18.333], [9.026, 2.669, 20.163], [2.345, 9.556, 23.839], [5.15, 9.548, 23.788], [2.664, 4.301, 22.015], [10.444, 4.312, 21.828], [3.805, 0.403, 17.991], [6.255, 2.224, 18.964], [2.346, 6.05, 23.833], [7.92, 0.802, 22.027], [6.446, 0.799, 23.415], [7.592, 9.552, 23.844], [0.141, 4.14, 19.632], [10.451, 0.803, 21.831], [6.982, 9.371, 16.633], [10.396, 2.563, 23.782], [2.67, 0.801, 22.024], [7.156, 8.859, 14.038], [5.201, 7.793, 21.83], [7.922, 7.806, 22.034], [2.652, 9.246, 18.492], [6.825, 4.6, 18.385], [6.71, 0.767, 14.804], [5.193, 4.298, 21.822], [2.34, 2.555, 23.834], [3.525, 6.482, 15.89], [4.965, 0.848, 19.596], [1.156, 6.232, 16.841], [10.154, 0.909, 19.65], [10.452, 7.817, 21.839], [6.337, 9.815, 19.555], [7.916, 4.307, 22.022], [3.784, 6.05, 22.305], [7.587, 2.552, 23.833], [9.034, 6.056, 22.318], [1.196, 4.304, 23.411], [2.829, 6.05, 17.948], [5.199, 0.795, 21.827], [3.888, 9.507, 20.205], [5.149, 6.044, 23.784], [5.338, 7.879, 19.721], [4.151, 7.743, 18.133], [10.471, 7.873, 19.756], [1.754, 7.54, 15.264], [5.145, 2.551, 23.78], [4.323, 4.687, 17.835], [9.491, 7.945, 17.96], [1.202, 7.806, 23.422], [1.197, 0.805, 23.416], [6.905, 7.441, 18.678], [3.786, 9.552, 22.31], [7.592, 6.049, 23.842], [9.03, 2.556, 22.308], [4.749, 9.536, 15.243], [10.402, 9.564, 23.802], [3.78, 2.552, 22.304], [4.021, 2.56, 20.207], [9.557, 4.354, 17.876], [9.108, 9.434, 20.198], [9.568, 6.258, 16.849], [0.668, 6.307, 11.078], [6.442, 4.3, 23.41], [7.959, 2.93, 18.012], [9.038, 9.556, 22.322], [2.67, 7.804, 22.026], [5.184, 4.143, 19.511], [9.665, 6.068, 20.166], [1.823, 7.485, 19.165], [2.279, 9.166, 16.527], [8.724, 0.816, 18.215], [7.781, 2.894, 16.046], [1.304, 8.011, 12.052], [10.192, 7.077, 15.1], [4.322, 2.123, 15.732], [0.95, 9.867, 19.299], [5.851, 5.943, 16.727], [7.843, 6.284, 15.921], [1.731, 1.061, 15.176], [9.611, 2.801, 14.809], [5.655, 4.93, 14.936], [5.832, 2.804, 14.619], [7.813, 0.541, 12.964], [1.223, 9.275, 13.976], [1.856, 4.848, 19.186], [8.398, 6.985, 13.838], [3.462, 0.412, 15.894], [0.903, 1.207, 12.669], [3.017, 9.104, 11.527], [4.169, 5.662, 13.591]]}, "structure_after_r2SCAN": {"cell_angstrom": [10.5, 10.5, 29.0], "elements": "O Si O O O O O O Si Si O O O Si O O O Si O O Si O O O Si Si O Si Si Si Si O O O O O O Si Si O Si O Si O O O O O Si Si O O O Si O O O Si O O Si O Si O O Si Si O O O O O Hf O O O Hf O O O O O O O O O Hf O Hf O O O O O O O Hf O O O O O Hf O Hf O O O Hf O Hf Hf Hf O O O Hf O Hf Hf O O O Hf Hf O Hf O Hf O O Hf O O O Hf O Hf Hf Hf O Hf O O O O O Lu O O O Lu O O Sn O Lu Lu O O Lu Sn O O Lu", "tags": "110000110001111101010001101100011000100010010101110001001001010101101000212111222211222212122122111221111212222212121111211221222122111112122111111111111111111111111", "positions_angstrom": [[0.2, 3.776, 12.164], [0.726, 1.148, 9.202], [7.84, 9.416, 5.623], [8.157, 5.403, 7.413], [1.144, 0.239, 5.87], [3.814, 4.537, 5.611], [5.774, 8.792, 10.332], [6.41, 0.899, 9.823], [5.002, 1.686, 6.146], [2.759, 5.348, 6.573], [5.724, 2.92, 5.4], [3.525, 1.401, 11.404], [4.056, 10.415, 9.314], [3.102, 10.492, 10.651], [8.813, 5.418, 12.5], [5.616, 6.935, 12.347], [7.448, 3.324, 8.921], [9.958, 5.102, 11.4], [1.737, 1.59, 7.992], [1.026, 2.523, 19.042], [8.158, 5.497, 5.785], [0.932, 2.723, 5.672], [3.029, 6.828, 5.992], [9.28, 4.778, 9.885], [8.864, 8.438, 11.045], [9.995, 9.21, 8.676], [10.123, 8.332, 10.011], [-0.078, 2.243, 11.853], [6.322, 9.556, 6.189], [4.019, 7.942, 6.607], [8.679, 4.283, 8.463], [5.483, 6.031, 9.893], [9.613, 8.318, 12.456], [1.177, 5.092, 6.472], [6.14, 9.698, 7.807], [0.122, 8.522, 5.627], [8.893, 1.897, 12.561], [4.744, 5.787, 8.469], [5.435, 4.437, 5.854], [9.903, 0.354, 8.725], [6.085, 7.253, 10.854], [5.652, 0.36, 5.529], [0.051, 3.935, 6.25], [5.87, 2.085, 12.3], [9.838, 3.474, 7.645], [5.036, 3.125, 10.035], [8.956, 8.503, 7.663], [1.584, 0.165, 10.127], [0.984, 0.254, 13.997], [6.127, 2.38, 9.068], [4.578, 7.365, 8.044], [5.369, 8.294, 5.776], [9.338, 4.465, 5.296], [6.58, 9.945, 14.806], [8.583, 6.984, 5.385], [2.973, 9.179, 6.517], [0.07, 2.191, 10.246], [1.333, 9.26, 6.474], [5.412, 1.902, 7.691], [4.181, 3.851, 12.592], [9.041, 8.372, 6.041], [10.008, 0.194, 14.767], [1.845, 1.586, 6.372], [7.732, 7.283, 10.849], [5.596, 4.886, 7.416], [4.549, 2.663, 11.543], [5.609, 10.01, 9.281], [3.397, 1.702, 5.963], [8.268, 9.856, 10.706], [3.217, 5.222, 8.156], [0.969, 8.95, 8.03], [6.674, 5.241, 5.156], [6.577, 8.014, 23.137], [2.353, 6.839, 13.343], [10.534, 6.275, 23.511], [4.567, 6.246, 19.865], [8.022, 9.5, 18.035], [9.102, 2.9, 19.85], [2.475, 9.771, 23.558], [5.28, 9.763, 23.507], [2.794, 4.516, 21.734], [10.574, 4.527, 21.547], [3.94, 0.612, 17.749], [6.41, 2.442, 18.768], [2.476, 6.266, 23.552], [8.05, 1.017, 21.746], [6.576, 1.014, 23.134], [7.722, 9.768, 23.564], [0.317, 4.387, 19.402], [10.581, 1.018, 21.55], [7.344, 9.715, 16.195], [10.526, 2.779, 23.501], [2.8, 1.016, 21.743], [7.143, 9.182, 13.498], [5.331, 8.008, 21.549], [8.052, 8.021, 21.753], [2.804, 9.428, 18.25], [6.963, 4.82, 18.188], [6.939, 1.006, 14.306], [5.323, 4.513, 21.541], [2.47, 2.77, 23.553], [3.63, 6.61, 15.682], [5.11, 1.064, 19.36], [1.252, 6.474, 16.766], [10.316, 1.094, 19.37], [10.582, 8.032, 21.558], [6.489, 10.039, 19.215], [8.046, 4.522, 21.741], [3.914, 6.265, 22.024], [7.717, 2.768, 23.552], [9.164, 6.271, 22.037], [1.326, 4.52, 23.131], [2.973, 6.252, 17.786], [5.329, 1.01, 21.546], [4.051, 9.715, 19.927], [5.279, 6.259, 23.503], [5.5, 8.106, 19.446], [4.321, 7.944, 17.861], [10.612, 8.087, 19.479], [1.854, 7.6, 15.072], [5.275, 2.766, 23.5], [4.432, 4.844, 17.609], [9.638, 8.185, 17.678], [1.332, 8.021, 23.141], [1.327, 1.02, 23.135], [7.03, 7.703, 18.318], [3.916, 9.767, 22.029], [7.722, 6.264, 23.562], [9.16, 2.771, 22.027], [4.982, 9.856, 14.944], [10.532, 9.779, 23.522], [3.91, 2.767, 22.023], [4.135, 2.761, 19.932], [9.712, 4.566, 17.664], [9.235, 9.66, 19.894], [9.646, 6.434, 16.621], [0.627, 6.142, 11.188], [6.572, 4.515, 23.129], [8.143, 3.186, 17.968], [9.168, 9.771, 22.041], [2.801, 8.019, 21.746], [5.296, 4.341, 19.288], [9.808, 6.293, 19.859], [2.0, 7.716, 19.005], [2.481, 9.306, 16.28], [8.892, 1.077, 17.885], [7.994, 3.23, 15.797], [1.3, 7.982, 11.847], [10.303, 7.048, 14.846], [4.5, 2.266, 15.536], [1.088, 10.088, 18.988], [5.924, 6.134, 16.553], [7.866, 6.618, 15.762], [1.962, 1.157, 14.903], [8.895, 1.818, 14.665], [5.759, 5.089, 14.752], [5.789, 3.081, 14.28], [7.197, 0.424, 12.045], [1.411, 9.234, 13.793], [2.04, 5.062, 19.037], [8.338, 7.046, 13.635], [3.627, 0.567, 15.723], [0.81, 1.123, 12.617], [3.078, 9.144, 11.462], [4.214, 5.853, 13.476]]}, "run_times": ["melt and quench of 2 cells with the learned potential PET-MAD, 64 runs (165 atoms): 3,863 to 7,156 s each on 4 vCPUs (AMD EPYC).", "r²SCAN relaxation, 128 runs (165 atoms): 141 to 1,082 s each on 16 vCPUs (AMD EPYC, Intel Xeon).", "HSE06 single point, 4 runs (165 atoms): 471 to 678 s each on 16 vCPUs (AMD EPYC)."]}